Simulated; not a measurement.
{"fragment": "NO", "formula": "NO", "face": "RhAl(110)", "about": "Part of a network of reactions for the thermal atomic layer deposition of RhAl on itself. The slab was cut from the crystal at rev-vdW-DF2's lattice (a = 2.990 Å), and is 6.4 Å thick, with its lowest 50% of atoms held and Al and Rh outermost. In rev-vdW-DF2 it had the lowest surface energy of 8 endings of 5 low-index faces that aren't polar, each in its smallest cell, at chemical potentials midway between those of the film's equilibria with its two neighbouring solids. In rev-vdW-DF2's tests of this slab with Cl, CO and an adatom, a finer k-mesh than the energies' moved an energy of adsorption by up to 0.04 eV (2.3%), a wider cell (where the site was the same) by 0.009 eV (0.5%), and more held layers by 0.06 eV (3.7%), where the percentages are of those energies' mean size.", "method": "Plane-wave PAW DFT. rev-vdW-DF2 made the structures and vibrations, from starts that learned potentials proposed, and r²SCAN+rVV10, optB88-vdW and RPBE are single points on those structures. optB88-vdW is close kin to rev-vdW-DF2, so their agreement shows little, and RPBE has no dispersion, so it binds large fragments too weakly. A star marks what is adsorbed. Each fragment is alone in its cell on a clean face, where a film that grows is crowded and rough. Energies are electronic, with no zero-point energy unless they say so. The slab is Al32Rh32, with its lowest 32 atoms held, in a cell of 1.01 nm² by 22.5 Å, with a dipole correction. Its k-mesh is 2×2 shifted for structures and 3×3 for energies, which are extrapolated from a Gaussian smearing of 0.2 eV. Each energy had a search for lower electronic states. rev-vdW-DF2's also tested for a magnet, and the other methods have spin only where it found one. Free molecules and solids were relaxed in rev-vdW-DF2 too, in cells and meshes of their own, and each method has one cutoff for them and the slab. Atoms count as bonded within 1.22 times the sum of their covalent radii plus 0.1 Å, and hollows of different stacking aren't told apart. Wavenumbers are with the slab held still, so by the reduced mass the stretch of a bond to one of its atoms is too low, by up to about half where that atom is much the lighter.", "search": "The learned potential PET-MAD relaxed 40 starts, which were made by docking it at random sites. It then tried 16 changes to the lowest. Another learned potential relaxed 48 more starts. DFT relaxed 5 of the proposed structures.", "known_errors": ["Against 9 binding energies of H, O and small molecules on Ru, Rh and Ir, derived from measurements, the mean absolute error was 0.33 eV (29% of the mean size) in rev-vdW-DF2, 0.49 (43%) in r²SCAN+rVV10, 0.33 (29%) in optB88-vdW and 0.29 (25%) in RPBE. In rev-vdW-DF2, all of them were too strong. RPBE's error is mostly that of NH₃ and two alkanes, which it binds too weakly or not at all. In rev-vdW-DF2, 7 differences between them of over 0.2 eV (0.61 on average) were 25% off, and 100% had the right sign. So rev-vdW-DF2 missed our pass mark (0.2 eV and 25%, with differences under 50% off and 85% right in sign). Trends between faces are barely tested. No measured case had a halogen, a precursor or a large ligand, or was on Mo or a compound.", "A random 75 early fragments were searched again, about three times as hard and from another seed. In rev-vdW-DF2 that found a state over 0.1 eV lower (3% of a mean formation energy) in 6 of them, by at most 0.8 eV. The larger ones among them had had about 50 to 65 starts on PET-MAD, where later ones have 112."], "first_starts_that_became_something_else_on_PET-MAD": {"N* + O*": 1}, "adsorption_energy_eV": {"reaction": "NO(g) → NO*", "unpaired_electrons_in_the_gas": 1, "rev-vdW-DF2": -1.73, "r²SCAN+rVV10": -1.65, "optB88-vdW": -1.64, "RPBE": -1.14, "range": "0.59 eV, 38% of their mean size (0.09 eV without RPBE)", "signs": "agree"}, "formation_energy_eV": {"reaction": "NH3(g) + H2O(g) → NO* + 2.5 H2(g)", "rev-vdW-DF2": 2.48, "r²SCAN+rVV10": 2.81, "optB88-vdW": 2.46, "RPBE": 2.95, "range": "0.49 eV, 18% of their mean size (0.35 eV without RPBE)", "signs": "agree"}, "desorption": {"about": "Whole, by detailed balance with an ideal gas, assuming that every collision sticks with no barrier, on 15 sites a nm². It may react sooner. The adsorbate's atoms vibrate harmonically on a rigid slab, with imaginary modes and those under 50 cm⁻¹ raised to that, which understates the entropy of what is loosely bound.", "°C": [200, 300, 400], "rev-vdW-DF2_zero_point_change_on_adsorbing_eV": 0.06, "free_energy_of_adsorption_at_10_Pa_eV": {"rev-vdW-DF2": [-0.54, -0.3, -0.06], "r²SCAN+rVV10": [-0.45, -0.21, 0.02], "optB88-vdW": [-0.45, -0.21, 0.03], "RPBE": [0.05, 0.29, 0.53]}, "log10_rate_constant_per_s": {"rev-vdW-DF2": [-1.6, 1.5, 3.6], "r²SCAN+rVV10": [-0.7, 2.2, 4.3], "optB88-vdW": [-0.6, 2.3, 4.3], "RPBE": [4.7, 6.7, 8.0], "range": [6.3, 5.2, 4.4], "range_without_RPBE": [1.0, 0.8, 0.7]}}, "in_rev-vdW-DF2": {"bonded": "N to 2 Rh", "bonds_to_the_slab_Å": {"N1–Rh(s)": [2.03, 2.03]}, "own_bonds_Å": {"N1–O2": 1.19}, "bader_charge_e": -0.45, "bader_charges_e": {"N1": -0.08, "O2": -0.37}, "work_function_eV": {"clean": 5.05, "with_it": 5.17}, "d_band_centre_of_the_bonded_atoms_when_clean_eV": -1.61, "largest_move_of_a_slab_atom_Å": 0.19, "wavenumbers_cm-1": "65 155 253 333 388 1575", "poses_and_their_eV_above_it_on_the_structures_mesh": [["N to 1 Al and 2 Rh", -0.02], ["N to 2 Rh", 0.0], ["N to 1 Rh", 0.03], ["N to 2 Al and 1 Rh; O to 1 Al and 1 Rh", 0.2]], "structure_Å": "N1 0.00 0.00 1.43; O2 -0.01 0.00 2.62; Rh(s) -0.79 -1.12 -0.06; Rh(s) 0.79 1.12 -0.06"}, "run_times": ["a search for a fragment's poses with the learned potential PET-MAD (66 atoms): 65 s on 16 vCPUs (AMD EPYC).", "relaxations with a learned potential, and not DFT (66 atoms): 2 s on one shared H100.", "rev-vdW-DF2 relaxation of a slab, 6 runs (64 to 66 atoms): 21 to 64 s each on 16 vCPUs (AMD EPYC, Intel Xeon).", "rev-vdW-DF2 single point on a slab, with a search for lower electronic states, 4 runs (64 to 66 atoms): 12 to 409 s each on 16 vCPUs (AMD EPYC, Intel Xeon).", "r²SCAN+rVV10 single point on a slab, with a search for lower electronic states, 2 runs (64 to 66 atoms): 55 to 66 s each on 16 vCPUs (AMD EPYC).", "optB88-vdW single point on a slab, with a search for lower electronic states, 2 runs (64 to 66 atoms): 19 to 30 s each on 16 vCPUs (AMD EPYC).", "RPBE single point on a slab, with a search for lower electronic states, 2 runs (64 to 66 atoms): 16 to 32 s each on 16 vCPUs (AMD EPYC, Intel Xeon).", "rev-vdW-DF2 force constants of an adsorbate by finite differences in the DFT code (66 atoms): 310 s on 16 vCPUs (Intel Xeon)."]}